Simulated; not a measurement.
{"formula": "Ca3Si5", "space_group": "Fdd2", "property": "electric field gradients and quadrupole couplings", "method": {"name": "r²SCAN", "program": "dft", "known_error": "In our tests on 74 crystals, 83 quadrupole couplings of various elements lay typically 10% from the measured ones, and within 25% four times in five, though small ones can be far off."}, "notes": ["The gradients are for atoms at rest. Vzz is the tensor's principal value of largest size. A coupling is the size of eQVzz/h, for the isotope's tabulated quadrupole moment Q (Stone, IAEA, INDC(NDS)-0833, 2021). A site's number counts its element's sites in the structure's order."], "caution": "Some of these results are doubtful; see the notes after them.", "values": {"sites": {"Ca1": {"Vzz_1e21_V_per_m2": 1.3, "asymmetry": 0.64, "Vzz_axis": "at 81° to its shortest bond (to Si)", "isotope": "43Ca", "quadrupole_coupling_size_MHz": 1.28, "highest_NQR_line_MHz": 0.263}, "Ca2": {"Vzz_1e21_V_per_m2": 1.29, "asymmetry": 0.12, "Vzz_axis": "at 50° to its shortest bond (to Si)", "isotope": "43Ca", "quadrupole_coupling_size_MHz": 1.27, "highest_NQR_line_MHz": 0.272}, "Si1": {"Vzz_1e21_V_per_m2": 1.55, "asymmetry": 0.65}, "Si2": {"Vzz_1e21_V_per_m2": -2.7, "asymmetry": 0.89}, "Si3": {"Vzz_1e21_V_per_m2": -1.08, "asymmetry": 0.46}}}, "structure": {"cell": {"a": 5.846, "b": 17.678, "c": 13.883}, "sites": [["Ca", "8a", 0, 0, 0], ["Ca", "16b", 0.0181, 0.1694, 0.5023], ["Si", "8a", 0, 0, 0.5749], ["Si", "16b", 0.0115, 0.1633, 0.0848], ["Si", "16b", 0.0192, 0.1691, 0.9162]], "relaxed_in": "r²SCAN", "starting_structure": "a calculated one from the Alexandria database"}, "ground_state": {"method": "r²SCAN", "program": "dft", "energy_above_hull_meV_per_atom": 58, "magnetic_order": "none"}, "notes_on_the_results": {"notes": ["At Si1, Si2 and Si3, a coarser mesh of k-points may change the gradient by up to a quarter, or by 0.04 × 10²¹ V/m² where it is small.", "Where the asymmetry is near 1, Vzz's sign and axis say little.", "The remaining notes are on the crystal's structure and ground state.", "Another structure of this formula, one built by analogy with a form of Yb₃Si₅, in space group P-62m, lies 15 meV per atom below the crystal."]}, "run_times": {"this_property": ["r²SCAN single point with electric field gradients, 2 runs (16 atoms): 11 s (324 k-points) and 19 s (648 k-points) on 16 vCPUs (AMD EPYC)."]}}